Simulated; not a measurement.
{"formula": "LiZn2V3O8", "space_group": "C2/c", "property": "relaxed structure and formation energy", "method": {"name": "r²SCAN+U (U = 1 eV on V)", "program": "dft", "known_error": "On oxides and halides with a U in our tests, it missed measured formation enthalpies by 0.03 eV per atom and volumes by 1% on average. Its competing phases and elements may have used any of our builds. Put on one zero, their energies agreed within 0.13 meV per atom in nine of ten, but about one magnetic run in fifty ended in another state."}, "notes": ["A learned potential took the relaxation's first steps, and DFT finished it. No distortion of lower symmetry was looked for, except any that an order of spins or orbitals brings, so the crystal may be unstable against one.", "The hull is built from a list of measured and predicted phases of these elements, in the same method. Most of those were relaxed by a learned potential and then loosely by DFT, which in a few left the potential's cell as it was.", "The energies of the metals with a U, and of O₂, F₂ and Cl₂, each have a shift that is fitted to measured formation enthalpies.", "A label such as V1 counts that element's sites, in the structure's order.", "The formation energy is relative to bcc Li, hcp Zn, V's fitted energy and O₂'s fitted energy.", "In our tests on oxides, the gap in r²SCAN with a U missed measured ones by 0.5 eV on average, and was about as often too wide as too narrow.", "r²SCAN+U can choose the wrong magnetic order, or give one to a crystal that really has none."], "caution": "Some of these results are doubtful; see the notes after them.", "values": {"formation_energy_eV_per_atom": -2.287, "energy_above_hull_meV_per_atom": 15, "band_gap_eV": 0.8, "gap_is_direct": false, "least_direct_gap_eV": 0.86, "density_g_per_cm3": 4.86, "volume_Å3_per_atom": 10.22, "magnetic_order": "antiferromagnetic", "kind_of_order_is_decided_in_this_method": false, "net_moment_μB_per_formula_unit": 0.0, "dimensions_of_bonding": 3, "is_polar": false, "nearest_neighbours_Å": {"V–O": 1.87, "Zn–O": 1.93, "Li–O": 2.06}, "neighbours": {"Li": "6 O (2 at 2.06 and 4 at 2.08 Å) [LiO₆ octahedron, angles 81 to 99°]", "Zn": "4 O (1 at 1.93, 1 at 1.95 and 2 at 1.96 Å) [ZnO₄ tetrahedron, angles 107 to 114°]", "V1": "6 O (2 at 1.97, 2 at 1.98 and 2 at 2.06 Å) [VO₆ octahedron, angles 82 to 98°]", "V2": "6 O at 1.87 to 2.02 Å [VO₆ octahedron, angles 83 to 97°]", "O1": "1 Zn at 1.96 Å and 3 V (1 at 1.98, 1 at 2.02 and 1 at 2.06 Å)", "O2, O3 and O4": "2 V at 1.87 to 1.98 Å, 1 Zn at 1.93 to 1.96 Å and 1 Li at 2.06 to 2.08 Å"}, "shortest_distances_of_other_pairs_Å": {"V–V": 2.88, "Li–V": 2.92, "Zn–V": 3.38, "Li–Zn": 3.42, "Zn–Zn": 3.49}, "lowest_mixture_of_other_formulas": [{"formula": "ZnV2O4", "space_group": "I4_1/a", "share_of_atoms": 0.5, "formation_energy_eV_per_atom": -2.34, "structure_is_from": "the Materials Project"}, {"formula": "LiZnVO4", "space_group": "R3", "share_of_atoms": 0.5, "formation_energy_eV_per_atom": -2.263, "structure_is_from": "the Materials Project"}], "energy_above_that_mixture_meV_per_atom": 15}, "structure": {"cell": {"a": 10.148, "b": 5.897, "c": 10.09, "beta": 108.67}, "sites": [["Li", "4e", 0, 0.7445, 0.25], ["Zn", "8f", 0.0686, 0.25, 0.4397], ["V", "4c", 0.25, 0.25, 0], ["V", "8f", 0.2496, 0.4916, 0.2476], ["O", "8f", 0.1353, 0.2444, 0.1355], ["O", "8f", 0.1399, 0.0176, 0.8697], ["O", "8f", 0.1409, 0.2561, 0.6415], ["O", "8f", 0.1435, 0.4859, 0.8711]], "relaxed_in": "r²SCAN+U (U = 1 eV on V)", "before_relaxation": {"source": "a calculated one from the Materials Project", "space_group": "P1", "cell": {"a": 5.965, "b": 5.968, "c": 10.337, "alpha": 106.72, "beta": 90.01, "gamma": 119.6}, "sites": [["Li", "1a", 0, 0, 0], ["Li", "1a", 0.4971, 0.9975, 0.501], ["Zn", "1a", 0.0666, 0.6128, 0.6885], ["Zn", "1a", 0.4263, 0.3738, 0.8076], ["Zn", "1a", 0.562, 0.6145, 0.1875], ["Zn", "1a", 0.925, 0.3788, 0.3075], ["V", "1a", 0.0022, 0.5048, 0.0017], ["V", "1a", 0.2427, 0.0016, 0.249], ["V", "1a", 0.495, 0.496, 0.4977], ["V", "1a", 0.4965, 0.0015, 0.9997], ["V", "1a", 0.7491, 0.9967, 0.7528], ["V", "1a", 0.9974, 0.9946, 0.497], ["O", "1a", 0.0871, 0.2452, 0.873], ["O", "1a", 0.1178, 0.7849, 0.3833], ["O", "1a", 0.1286, 0.7364, 0.8908], ["O", "1a", 0.1304, 0.2522, 0.3883], ["O", "1a", 0.3527, 0.2458, 0.6057], ["O", "1a", 0.3527, 0.7465, 0.1199], ["O", "1a", 0.3658, 0.2135, 0.1227], ["O", "1a", 0.4065, 0.7423, 0.6208], ["O", "1a", 0.593, 0.2598, 0.3828], ["O", "1a", 0.6298, 0.7813, 0.8659], ["O", "1a", 0.6382, 0.7502, 0.3922], ["O", "1a", 0.6467, 0.248, 0.873], ["O", "1a", 0.8591, 0.7532, 0.6191], ["O", "1a", 0.8664, 0.2562, 0.1053], ["O", "1a", 0.8682, 0.2026, 0.6239], ["O", "1a", 0.9019, 0.747, 0.1226]]}}, "notes_on_the_results": {"notes": ["The crystal's relaxation began in space group P1 with 28 atoms in the primitive cell, and ended within 0.03 Å of the higher symmetry of space group C2/c.", "Through its 6 O, Li shares edges with 6 V, and corners with 6 Zn. Through its 4 O, Zn shares corners with 3 Li and 9 V. Through its 6 O, each V shares edges with 2 Li and 4 V, and corners with 6 Zn.", "Another structure of this formula, one from the Materials Project in space group C2/m, is level with the crystal, and has nearly the same volume.", "The magnetic order is undecided, since the lowest states are too close to rank with confidence.", "The gap depends on the order: in r²SCAN+U and on the same k-points, another state, with a net moment of 4.0 μB per formula unit, has a gap that is 0.13 eV narrower.", "Against the structure on which the magnetic orders were first compared, the lowest one's relaxation shifts atoms by up to 0.11 Å.", "Occupations of the d shells' natural orbitals, out of 1 for each spin, with U = 1 eV on V: V2, majority 0.98, 0.37, 0.30, 0.24, 0.22 and minority 0.32, 0.28, 0.18, 0.15, 0.10; V1, majority 0.97, 0.86, 0.29, 0.24, 0.17 and minority 0.24, 0.22, 0.12, 0.08 × 2.", "The electrons with a U may settle in several states, and this is the lowest that a search found in this cell.", "The band gap is indirect, from the zone-boundary point k = (0.5, 0.5, 0) to the zone-boundary point k = (0, 0, 0.5). The least direct gap lies at the zone-boundary point k = (0.5, 0.5, 0). Here k is in the reciprocal axes of the conventional cell."]}, "run_times": {"relaxation_and_ground_state": ["The learned potential PET-OMat, first guess at the structure, which DFT may not use (28 atoms): 18 s on 4 vCPUs (AMD EPYC).", "r²SCAN+U single point, 70 runs: from 7 s (28 atoms, 60 k-points, light settings) to 4.7 min (56 atoms, 84 k-points, spin-polarised) on 16 vCPUs, summing to 48 min.", "r²SCAN+U search for the lowest filling of the orbitals, 2 runs (28 atoms, 12 k-points, spin-polarised, light settings): 54 s to 8.9 min each on 4 vCPUs (Intel Xeon).", "r²SCAN+U relaxation, 19 runs (spin-polarised): from 63 s (28 atoms, 168 k-points, 2 steps) to 13 min (28 atoms, 75 k-points, 22 steps) on 16 vCPUs, summing to 1.7 h.", "r²SCAN+U single point, 2 runs (spin-polarised, light settings): 1.7 min (28 atoms, 75 k-points) and 3.6 min (56 atoms, 45 k-points) on 16 vCPUs (Intel Xeon).", "r²SCAN+U single point with band energies, 3 runs (28 atoms, 168 k-points, spin-polarised): from 89 s (bands at 45 k-points) to 6.2 min (bands at 275 k-points) on 16 vCPUs (Intel Xeon), summing to 9.6 min.", "Together these used 45 vCPU-hours."]}}